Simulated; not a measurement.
{"formula": "Hf2FeCo", "space_group": "Fm-3m", "property": "orbital make-up of the electronic states", "method": {"name": "r²SCAN, with Löwdin's projections of the states", "program": "our DFT code", "known_error": "In our tests on 61 crystals, our DFT code and VASP agreed within 0.05 eV on a centre and 1 point on a share nine times in ten, but another choice of orbitals often changes a share by 10 to 60% of itself, and typically moves a centre by 0.1 eV, or by 0.3 for an early metal's d and 0.7 for a metal's p."}, "notes": ["Our DFT code projects the states on free atoms' orbitals, made orthogonal by Löwdin's method, and our own script averages over energy, so counts and shares are approximate.", "A shell's centre is the mean energy of the middle 80% of its filled states, over all its element's atoms, and its marks are the means around their 10% and 90% points. Its count includes its share of the bonds, so a formally empty shell has one too.", "Energies are from the Fermi level, and states are counted down to −12 eV, or −17 for Hf 5d. A shell may have gaps between its marks, so its centre is a mean and needn't be a level. Weight in a distant band can pull a mark far out, and the centre too.", "Densities of states are of both spins, and are converged to about 5%, except beside narrow peaks and in dips. Those at the Fermi level are averaged over about 0.1 eV, so beside a steep edge they take in its tail.", "The rest of the states lies in shells that aren't named, such as most elements' outer s, or in no orbital, as between the atoms. Most metals' empty p shells aren't projected on, so their neighbours' counts and shares take in part of that weight.", "These states are calculated without spin–orbit coupling, which would split Hf 5d.", "The remaining notes are on the crystal's structure and ground state.", "r²SCAN puts the magnetic metals Cr, Fe and Co too low in energy beside many of their compounds, so one that has been made can seem unstable, most of all where that element is among its competing phases.", "r²SCAN can give a metal moments that are too large, or that the real one lacks, and can choose the wrong order."], "structure": {"cell": {"a": 6.307}, "sites": [["Hf", "8c", 0.25, 0.25, 0.25], ["Fe", "4a", 0, 0, 0], ["Co", "4b", 0.5, 0.5, 0.5]], "relaxed_in": "r²SCAN", "starting_structure": "a calculated one from the Alexandria database"}, "values": {"filled_shells": {"Hf 5d": {"electrons_per_atom": 3.1, "centre_eV": -2.4, "lower_mark_eV": -4.2, "upper_mark_eV": -0.8}, "Fe 3d": {"electrons_per_atom": 6.9, "centre_eV": -1.53, "lower_mark_eV": -3.0, "upper_mark_eV": -0.6}, "Co 3d": {"electrons_per_atom": 7.8, "centre_eV": -2.24, "lower_mark_eV": -3.6, "upper_mark_eV": -1.0}}, "states_at_the_fermi_level_per_eV_per_atom": 0.43, "mean_states_per_eV_per_atom_in_ranges_from_the_fermi_level": {"−1.5 to 0 eV": 1.22, "−0.3 to 0 eV": 0.47, "0 to 0.3 eV": 0.38, "0 to 1.5 eV": 0.63}, "shares_at_the_fermi_level_percent": {"Hf 5d": 41, "Fe 3d": 22, "Co 3d": 12, "the rest": 25}, "states_at_the_fermi_level_per_eV_per_atom_of_its_element": {"Hf 5d": 0.35, "Fe 3d": 0.37, "Co 3d": 0.21}}, "ground_state": {"method": "r²SCAN", "program": "our DFT code", "energy_above_hull_meV_per_atom": 24, "magnetic_order": "ferromagnetic"}, "notes_on_the_results": {"notes": ["Within 1.5 eV of the Fermi level the density of states, per eV and atom and averaged over about 0.1 eV, is highest (2.30) at the lower end of that range. Within 1.5 eV of the Fermi level it is lowest (0.36) at +0.15 eV."]}, "run_times": {"this_property": ["Our DFT code, r²SCAN single point with density of states (4 atoms, 10×10×10 k-mesh, 18×18×18 k-mesh for the density of states, spin-polarised): 40 s on 4 vCPUs (AMD EPYC)."]}}